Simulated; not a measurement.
{"material": "amorphous C₅₅B₄₀H₅ at 2.944 g/cm³", "nominal_atomic_percent": {"B": 40.0, "C": 55.0, "H": 5.0}, "how_its_cells_were_made": "Learned potentials (NEPs) cooled 6 melts of about 103 atoms (starting temperature 4000 K) at 8.8 to 560 K/ps, at the stated density. Of several coolings of each, the amorphous one of lowest energy was annealed by the learned potential PET-MAD. The amorphous ones were 6 from NEP89. VASP, in r²SCAN+rVV10 without spin, then relaxed each glass's atoms at 0 K. Springs hindered gas molecules from forming while it was hot. The density is an input. So fast a quench leaves far more dangling bonds than a real film has, and the composition may really crystallise or unmix.", "cell": "Number 2 of 6. One cell's values scatter about the glass's.", "atoms_in_the_cell": {"B": 41, "C": 57, "H": 5}, "structure": {"method": "A learned potential's quench, last relaxed in r²SCAN+rVV10 by our DFT code.", "cubic_cell_side_angstrom": 8.613, "positions_angstrom": {"B": [[6.2, 0.51, 0.22], [1.61, 6.74, 8.53], [3.64, 4.76, 1.27], [5.93, 6.62, 6.8], [3.77, 6.03, 7.33], [8.13, 5.1, 3.7], [6.34, 7.35, 8.53], [0.7, 2.26, 0.24], [7.36, 6.15, 5.88], [6.65, 0.69, 1.87], [1.75, 2.76, 6.95], [7.44, 8.12, 0.97], [6.93, 2.85, 3.33], [5.66, 0.53, 5.8], [5.36, 4.99, 7.27], [8.19, 7.95, 3.8], [4.31, 3.01, 2.99], [1.17, 5.0, 6.24], [1.1, 3.71, 2.5], [1.81, 5.08, 4.57], [7.46, 7.1, 7.24], [8.32, 5.57, 7.38], [0.13, 0.15, 0.32], [5.04, 0.71, 1.5], [5.06, 6.69, 0.88], [1.38, 2.08, 1.8], [2.79, 1.69, 2.68], [5.55, 6.84, 2.61], [7.04, 7.8, 2.64], [0.26, 5.97, 4.94], [2.14, 0.18, 3.14], [6.86, 6.52, 1.5], [3.12, 7.36, 3.42], [3.65, 5.29, 4.68], [2.56, 1.61, 0.86], [5.57, 8.6, 2.98], [4.62, 3.08, 1.03], [5.29, 5.35, 3.23], [3.72, 4.12, 6.86], [4.39, 7.86, 1.93], [0.8, 1.33, 4.79]], "C": [[7.52, 1.82, 7.07], [6.89, 3.75, 5.55], [3.99, 0.9, 4.63], [5.57, 2.42, 3.84], [2.94, 2.84, 3.9], [8.36, 4.09, 1.7], [3.8, 1.38, 7.48], [2.89, 5.11, 5.97], [3.66, 7.61, 6.81], [2.63, 3.54, 7.91], [7.17, 3.26, 1.83], [7.32, 0.77, 5.97], [5.09, 1.68, 6.8], [4.55, 2.89, 6.02], [0.11, 1.36, 7.83], [0.15, 3.71, 0.3], [3.53, 2.52, 8.58], [5.23, 4.84, 4.65], [1.7, 0.6, 6.0], [5.5, 3.34, 5.03], [8.31, 7.35, 5.18], [0.61, 3.46, 6.2], [7.68, 4.18, 7.92], [2.53, 7.97, 5.75], [5.26, 0.98, 4.12], [0.59, 0.48, 3.47], [2.59, 0.14, 0.41], [6.28, 4.4, 8.39], [4.9, 8.22, 0.28], [2.67, 5.92, 3.5], [2.34, 5.58, 2.16], [4.81, 4.3, 2.13], [7.79, 3.64, 4.31], [0.18, 1.51, 2.48], [5.04, 7.67, 6.1], [7.77, 3.27, 6.68], [0.54, 2.94, 4.79], [8.0, 5.5, 2.12], [6.23, 1.7, 7.81], [0.78, 0.23, 7.11], [3.74, 8.58, 8.03], [5.98, 3.81, 1.12], [2.8, 7.91, 1.78], [1.62, 3.62, 3.96], [7.5, 1.88, 2.1], [8.2, 8.2, 6.43], [1.39, 8.18, 8.35], [3.16, 8.36, 4.46], [3.44, 2.14, 5.23], [1.17, 5.53, 7.83], [4.06, 1.83, 1.74], [2.09, 4.36, 1.48], [6.18, 5.13, 5.82], [1.56, 4.35, 0.06], [2.46, 6.61, 1.19], [3.78, 5.93, 0.32], [2.63, 1.66, 6.42]], "H": [[4.9, 7.22, 5.11], [7.68, 1.14, 5.0], [1.88, 7.13, 5.63], [0.26, 6.16, 1.99], [6.17, 2.54, 8.44]]}}, "density": {"method": "It's an input.", "g_per_cm3": 2.94}, "pressure": {"method": "The static pressure at that density, in r²SCAN+rVV10 by our DFT code.", "known_error": "It was within 1.5 GPa of VASP's in 19 films. It depends on the quench, and isn't a prediction of a deposited film's stress.", "caution": "Some of these results are doubtful; see the notes after them.", "gpa": 23.4, "notes_on_the_results": {"caution": ["At this density the quenched network is strongly compressed, so the values below aren't those of a film that is free of stress."]}}, "thermal_conductivity": {"method": "Calculated by the harmonic theory of Allen and Feldman, in r²SCAN+rVV10 without spin, by our plane-wave PAW DFT code. That relaxed the cell's atoms again at its volume, to 0.003 eV/Å, and found its force constants by perturbation theory, at 500 eV and the k-point (¼, ¼, ¼). They were interpolated to 4×4×4 wavevectors. The long-ranged forces of the Born charges are left out in this cell, where the filled and empty levels at that k-point, which may be a defect's, lie within 0.5 eV, and the levels there are smeared by 0.05 eV. A mode's diffusivity sums its couplings to the others by the heat flux, and we gave that sum's delta function a Gaussian's standard deviation of 2.7 meV, which is four spacings of the lower half of the modes. The modes have Bose–Einstein statistics, and the structure is frozen at every temperature. Anharmonicity, the long free paths of sound waves, any electrons' heat and a film's interfaces are left out.", "known_error": "It failed its check, and can read far too low. For 17 films of silicon nitride, silicon and carbon at room temperature, it gave a median 0.7 of the measured value, and 0.4 to 1.0 for eight in ten. It told them apart no better than one constant does. Hydrogenated silicon came out at a third of the measured value, and a bulk diamond-like carbon at under a tenth. Three carbon films read 0.8 to 1.5 at room temperature, and 0.4 to 0.9 at 100 K.", "cautions": ["Some of these results are doubtful; see the notes after them."], "at_300_k_w_per_m_k": 1.98, "along_x_y_and_z_at_300_k_w_per_m_k": [2.0, 1.97, 1.98], "by_temperature_w_per_m_k": {"100 K": 0.452, "150 K": 0.871, "200 K": 1.29, "250 K": 1.67, "300 K": 1.98, "400 K": 2.44, "500 K": 2.73, "600 K": 2.93}, "notes_on_the_results": {"cautions": ["In this cell, halving or doubling the Gaussian changes the value at 300 K by 12%.", "In this cell, halving or doubling the Gaussian changes the value at 100 K by 38%."]}}, "run_times": ["r²SCAN+rVV10 relaxation, perturbation theory and Allen–Feldman sums in our DFT code (103 atoms): 244 s on 16 vCPUs (AMD EPYC)."]}